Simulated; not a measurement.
{"formula": "InSb2Se4Br", "space_group": "C2/m", "property": "the gap in a hybrid made for molecules, with unscreened exchange at long range", "method": {"name": "a long-range corrected hybrid, starting from the crystal as relaxed in r²SCAN+rVV10", "program": "dft", "settings": {"hybrid": "LC-wPBE"}, "run_in": "LC-ωPBE", "as_run": ["The DFT code calculated the crystal as relaxed in r²SCAN+rVV10, with no atom moved, in LC-ωPBE, which has no exact exchange at short range and 100% at long range, on PBE."], "in_general": "CAM-B3LYP (Yanai et al., 2004) and LC-ωPBE (Vydrov and Scuseria, 2006) lack a crystal's screening. Spin–orbit coupling and zero-point motion are left out. Allowing for those, in our tests CAM-B3LYP's gaps were 1 to 3 eV too wide in semiconductors and main-group oxides, and LC-ωPBE's 4 to 5, reaching 5 and 7 with partly filled d shells. CAM-B3LYP was within about 1 eV in alkali halides and alkaline-earth fluorides. The DFT code gives the levels and the moments. Our own scripts find the band edges, taking levels between the k-mesh's points from a like hybrid of shorter range."}, "notes": ["The DFT code calculated the crystal as relaxed in r²SCAN+rVV10, with no atom moved, in LC-ωPBE, which has no exact exchange at short range and 100% at long range, on PBE."], "values": {"band_gap_by_LC-ωPBE_in_eV": 5.61}, "structure": {"cell": {"a": 20.929, "b": 4.005, "c": 12.056, "beta": 118.65}, "sites": [["In", "4i", 0.1636, 0, 0.4394], ["Sb", "4i", 0.2038, 0, 0.0933], ["Sb", "4i", 0.4523, 0, 0.2222], ["Se", "4i", 0.0381, 0, 0.2162], ["Se", "4i", 0.1798, 0, 0.8594], ["Se", "4i", 0.2877, 0, 0.6556], ["Se", "4i", 0.4015, 0, 0.9768], ["Br", "4i", 0.395, 0, 0.4669]], "relaxed_in": "r²SCAN+rVV10", "starting_structure": "a measured one from the Crystallography Open Database"}, "notes_on_the_results": {"notes": ["Band gap (LC-ωPBE): 5.61 eV, indirect, from a point near k = (0.52, 0, 0.04) to a point near k = (0.5, 0, −0.5). At their nearest, the two edges' k-points lie 0.27 Å⁻¹ apart. The least direct gap is 5.70 eV, at a point near k = (0.52, 0, 0.04). r²SCAN+rVV10's own gap is 1.27 eV, and its least direct gap is 1.36 eV. Here k is in the reciprocal axes of the conventional cell."]}, "run_times": {"this_calculation": ["LC-ωPBE single point (16 atoms, 48 k-points): 53 min on 32 vCPUs (AMD EPYC).", "The DFT code, double-range-separated hybrid single point with band energies (16 atoms, 48 k-points, bands at 6 k-points): 1.7 h on 32 vCPUs (AMD EPYC).", "Together these used 81 vCPU-hours."]}}